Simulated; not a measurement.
{"formula": "NbPt5Al4", "space_group": "Pmmm", "property": "electric field gradients and quadrupole couplings", "method": {"name": "r²SCAN", "program": "dft", "known_error": "These runs use's own PAW data, which differ from the ground state's."}, "notes": ["The gradients are for atoms at rest. Vzz is the tensor's principal value of largest size. A coupling is the size of eQVzz/h, for the isotope's tabulated quadrupole moment Q (Stone, IAEA, INDC(NDS)-0833, 2021). A site's number counts its element's sites in the structure's order.", "Spin–orbit coupling is left out, which can move the gradients at and beside Pt. In our tests it moved some heavy elements' by next to nothing, and Bi's in Bi₂Se₃ by over half."], "caution": "Some of these results are doubtful; see the notes after them.", "structure": {"cell": {"a": 2.823, "b": 3.142, "c": 16.679}, "sites": [["Nb", "1a", 0, 0, 0], ["Pt", "1h", 0.5, 0.5, 0.5], ["Pt", "2t", 0.5, 0.5, 0.1164], ["Pt", "2t", 0.5, 0.5, 0.3052], ["Al", "2q", 0, 0, 0.2083], ["Al", "2q", 0, 0, 0.4024]], "relaxed_in": "r²SCAN", "starting_structure": "a calculated one from the Alexandria database"}, "values": {"sites": {"Nb": {"Vzz_1e21_V_per_m2": 2.64, "asymmetry": 0.9, "isotope": "93Nb", "quadrupole_coupling_size_MHz": 20.4, "highest_NQR_line_MHz": 3.17}, "Pt1": {"Vzz_1e21_V_per_m2": -11.7, "asymmetry": 0.3, "Vzz_axis": "along a (towards a neighbouring Pt)"}, "Pt2": {"Vzz_1e21_V_per_m2": 6.59, "asymmetry": 0.93, "Vzz_axis": "along b"}, "Pt3": {"Vzz_1e21_V_per_m2": -9.73, "asymmetry": 0.13, "Vzz_axis": "along a (towards a neighbouring Pt)"}, "Al1": {"Vzz_1e21_V_per_m2": 0.15, "asymmetry": 0.27, "isotope": "27Al", "quadrupole_coupling_size_MHz": 0.54, "highest_NQR_line_MHz": 0.16}, "Al2": {"Vzz_1e21_V_per_m2": -0.2, "asymmetry": 0.08, "isotope": "27Al", "quadrupole_coupling_size_MHz": 0.722, "highest_NQR_line_MHz": 0.216}}}, "ground_state": {"method": "r²SCAN", "program": "dft", "energy_above_hull_meV_per_atom": 97, "magnetic_order": "none"}, "notes_on_the_results": {"notes": ["By Löwdin's projections in the DFT code, Pt1's d orbitals hold 9.08 electrons, and dxy + dx²−y² − (dxz + dyz)/2 − dz² is +0.10, with z along the axis of Vzz; Pt2's d orbitals hold 8.97 electrons, and dxy + dx²−y² − (dxz + dyz)/2 − dz² is −0.07, with z along the axis of Vzz; Pt3's d orbitals hold 9.07 electrons, and dxy + dx²−y² − (dxz + dyz)/2 − dz² is +0.09, with z along the axis of Vzz. These counts move charge from anions to cations, so they compare only between sites with like neighbours, and to about 0.03 electron. A positive imbalance makes Vzz more positive, but uneven p orbitals, which aren't counted, often outweigh it.", "The gradient at Pt1, Pt2 and Pt3 is what is left of large parts that cancel.", "At Nb, Al1 and Al2, a coarser mesh of k-points may change the gradient by up to a quarter, or by 0.04 × 10²¹ V/m² where it is small.", "We haven't compared a gradient at Pt1, Pt2 and Pt3 with measurement, so the known error doesn't cover it.", "Where the asymmetry is near 1, Vzz's sign and axis say little."]}, "run_times": {"this_property": ["r²SCAN single point with electric field gradients (10 atoms, 2,760 k-points): 94 s on 4 vCPUs (Intel Xeon).", "r²SCAN single point with electric field gradients on a coarser k-mesh as a check (10 atoms, 1,248 k-points): 79 s on 4 vCPUs (Intel Xeon).", "r²SCAN single point (10 atoms, 576 k-points): 50 s on 4 vCPUs (Intel Xeon).", "Together these used 15 vCPU-minutes."]}}